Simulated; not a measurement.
{"formula": "SrSn4Te6", "space_group": "P1", "property": "orbital make-up of the electronic states", "method": {"name": "r²SCAN+rVV10, with Löwdin's projections of the states", "program": "our DFT code", "known_error": "In our tests on 61 crystals, our DFT code and VASP agreed within 0.05 eV on a centre and 1 point on a share nine times in ten, but another choice of orbitals often changes a share by 10 to 60% of itself, and typically moves a centre by 0.1 eV, or by 0.3 for an early metal's d and 0.7 for a metal's p."}, "notes": ["Our DFT code projects the states on free atoms' orbitals, made orthogonal by Löwdin's method, and our own script averages over energy, so counts and shares are approximate.", "A shell's centre is the mean energy of the middle 80% of its filled states, over all its element's atoms, and its marks are the means around their 10% and 90% points. Its count includes its share of the bonds, so a formally empty shell has one too.", "Energies are from the valence-band top, and states are counted down to −17 eV. A shell may have gaps between its marks, so its centre is a mean and needn't be a level. Weight in a distant band can pull a mark far out, and the centre too.", "The shares of the highest filled and the lowest empty state are means over any states that are degenerate with them. Those within 0.3 eV can differ, since a flatter band nearby can outweigh that state.", "The rest of the states lies in shells that aren't named, such as most elements' outer s, or in no orbital, as between the atoms. Most metals' empty p shells aren't projected on, so their neighbours' counts and shares take in part of that weight.", "The empty d shell of Sr is projected on for the shares, and not for the counts.", "The d shell of Sr is wide enough to take in part of the neighbours' states, so its weight in the filled states can be too high.", "These states are calculated without spin–orbit coupling, which would split Sn 5p and Te 5p."], "caution": "The crystal's structure or ground state is in some doubt; see the notes after the results.", "values": {"filled_shells": {"Sn 5s": {"electrons_per_atom": 1.8, "centre_eV": -6.6, "lower_mark_eV": -10.2, "upper_mark_eV": -1.5}, "Sn 5p": {"electrons_per_atom": 2.1, "centre_eV": null, "lower_mark_eV": null, "upper_mark_eV": -1.4}, "Te 5s": {"electrons_per_atom": 1.8, "centre_eV": -11.16, "lower_mark_eV": -12.3, "upper_mark_eV": -7.4}, "Te 5p": {"electrons_per_atom": 4.4, "centre_eV": -2.54, "lower_mark_eV": -5.5, "upper_mark_eV": -0.9}}, "shares_within_0.3_eV_of_the_valence_band_top_percent": {"Te 5p": 61, "Sn 5s": 20, "Sn 5p": 13, "Te 5s": 2, "Sr 4d": 2, "the rest": 3}, "shares_within_0.3_eV_of_the_conduction_band_bottom_percent": {"Te 5p": 56, "Sn 5s": 18, "Sn 5p": 17, "Sr 4d": 3, "Te 5s": 3, "the rest": 3}, "shares_of_the_highest_filled_state_percent": {"Te 5p": 59, "Sn 5s": 23, "Sn 5p": 11, "Sr 4d": 2, "Te 5s": 1, "the rest": 3}, "shares_of_the_lowest_empty_state_percent": {"Te 5p": 60, "Sn 5s": 17, "Sn 5p": 15, "Sr 4d": 3, "Te 5s": 2, "the rest": 4}}, "structure": {"cell": {"a": 6.584, "b": 6.506, "c": 9.455, "alpha": 77.3, "beta": 76.31, "gamma": 83.43}, "sites": [["Sr", "1a", 0, 0, 0], ["Sn", "1a", 0.0875, 0.5368, 0.6503], ["Sn", "1a", 0.3386, 0.1929, 0.2315], ["Sn", "1a", 0.5983, 0.0577, 0.6539], ["Sn", "1a", 0.7262, 0.6356, 0.3169], ["Te", "1a", 0.0817, 0.5087, 0.947], ["Te", "1a", 0.1524, 0.1049, 0.6283], ["Te", "1a", 0.2738, 0.721, 0.3397], ["Te", "1a", 0.5085, 0.9309, 0.0021], ["Te", "1a", 0.6497, 0.5893, 0.6433], ["Te", "1a", 0.7489, 0.1799, 0.314]], "relaxed_in": "r²SCAN+rVV10", "starting_structure": "a calculated one from the Alexandria database"}, "ground_state": {"method": "r²SCAN+rVV10", "program": "our DFT code", "energy_above_hull_meV_per_atom": 101, "magnetic_order": "none"}, "notes_on_the_results": {"notes": ["Part of Sn 5p lies far down, among the s bands, which pull its lower mark down to −10.7 eV, and can pull its centre too, which comes out at −3.78 eV, so neither is given as a value.", "The remaining notes are on the crystal's structure and ground state.", "The crystal's relaxation moved far from the starting structure.", "In r²SCAN+rVV10, a gap as narrow as this crystal's is often half the real one, or less."]}, "run_times": {"this_property": ["Our DFT code, r²SCAN+rVV10 single point with density of states, 2 runs (11 atoms, 100 k-points, 486-point k-mesh for the density of states): 2.0 min each on 16 vCPUs (AMD EPYC).", "Of these, the runs added for the analysis of the shells (methods run: r²SCAN+rVV10) used 32 vCPU-minutes.", "Of these, the runs added for the analysis of the band edges (methods run: r²SCAN+rVV10) used 32 vCPU-minutes.", "A calculation may also rest on runs that weren't added for it."]}}